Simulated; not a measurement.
{"material": "amorphous Si₅₂Y₂₉K₁₃Ca₆ oxide", "nominal_atomic_percent": {"Ca": 2.31, "K": 5.0, "O": 61.54, "Si": 20.0, "Y": 11.15}, "how_its_cells_were_made": "The learned potential PET-MAD-S 1.6 cooled 6 melts of about 99 atoms (starting temperature 3700 to 4100 K) at 81 to 90 K/ps, with its pressure corrected to DFT's, to 45% of their starting temperature, and then to 300 K in a few ps. VASP, in r²SCAN+rVV10 without spin, then relaxed each glass's atoms and volume at 0 K. Springs kept the hot anions from pairing. So fast a quench leaves more disorder than a real glass has, and the composition may really crystallise or unmix.", "cell": "Number 1 of 6. One cell's values scatter about the glass's.", "atoms_in_the_cell": {"Ca": 2, "K": 5, "O": 61, "Si": 20, "Y": 11}, "structure": {"method": "A learned potential's quench, last relaxed in r²SCAN+rVV10 by our DFT code.", "cubic_cell_side_angstrom": 11.283, "positions_angstrom": {"Ca": [[2.14, 7.08, 10.5], [2.26, 3.76, 3.03]], "K": [[6.24, 3.86, 5.55], [10.38, 10.05, 6.09], [7.75, 4.61, 9.64], [5.58, 0.89, 1.79], [11.18, 8.8, 2.58]], "O": [[0.12, 2.56, 6.7], [5.78, 7.06, 4.94], [5.24, 10.72, 7.67], [8.63, 3.02, 1.59], [5.17, 6.04, 1.59], [6.56, 4.11, 2.84], [8.94, 5.27, 2.96], [6.69, 2.0, 7.31], [9.13, 1.61, 8.3], [1.99, 5.3, 0.6], [2.72, 10.55, 9.55], [1.78, 2.04, 1.52], [5.99, 9.55, 3.86], [1.68, 10.98, 5.71], [3.95, 4.78, 6.98], [3.71, 8.57, 10.89], [2.98, 7.91, 8.04], [0.21, 4.2, 2.23], [2.36, 2.08, 4.65], [1.26, 7.4, 6.08], [3.83, 5.74, 9.62], [0.85, 9.34, 7.91], [4.22, 4.83, 3.85], [5.93, 6.04, 8.18], [6.59, 8.9, 6.35], [9.61, 6.87, 9.81], [1.91, 6.81, 3.73], [7.06, 7.66, 2.36], [10.83, 6.39, 0.86], [3.19, 1.32, 7.72], [9.42, 10.68, 9.88], [9.19, 8.49, 0.56], [11.16, 1.14, 4.43], [1.63, 4.92, 5.36], [7.91, 10.95, 7.12], [0.36, 0.03, 0.81], [1.98, 3.32, 8.86], [0.34, 8.4, 10.81], [10.26, 3.54, 4.51], [8.39, 5.19, 5.48], [3.99, 8.83, 5.61], [11.21, 3.98, 11.0], [3.43, 1.75, 10.3], [7.3, 0.87, 10.13], [7.55, 5.46, 0.84], [0.61, 6.7, 8.52], [5.2, 10.73, 10.65], [3.03, 10.87, 0.9], [0.86, 1.11, 9.21], [9.61, 7.42, 7.22], [9.99, 4.87, 8.19], [10.62, 6.23, 4.63], [6.43, 7.63, 11.08], [7.48, 10.27, 1.88], [4.29, 3.56, 1.57], [8.55, 8.83, 4.11], [6.92, 9.11, 8.88], [1.76, 11.2, 3.09], [8.97, 1.66, 5.76], [9.79, 1.93, 10.6], [5.1, 3.6, 9.18]], "Si": [[1.5, 0.7, 4.5], [1.4, 7.84, 7.65], [3.69, 10.19, 10.83], [7.97, 4.39, 2.02], [5.49, 8.66, 5.11], [6.57, 6.76, 1.14], [10.25, 7.56, 11.14], [8.08, 1.29, 7.07], [4.72, 5.0, 8.42], [0.94, 6.31, 4.87], [8.87, 0.92, 9.8], [1.77, 0.42, 1.53], [0.41, 5.02, 0.87], [2.35, 1.69, 9.09], [5.05, 4.66, 2.47], [10.22, 6.45, 8.35], [10.47, 2.25, 5.43], [7.38, 9.14, 3.01], [6.67, 9.98, 7.57], [9.56, 4.98, 4.41]], "Y": [[7.57, 9.72, 11.01], [0.36, 10.4, 9.98], [3.01, 10.27, 7.23], [3.65, 6.44, 5.26], [8.12, 7.29, 5.67], [3.38, 3.88, 10.88], [5.35, 1.27, 9.06], [10.94, 3.08, 8.96], [2.31, 3.23, 6.56], [10.69, 2.32, 1.25], [5.13, 7.77, 9.33]]}}, "density": {"method": "The volume that VASP's r²SCAN+rVV10 gave after the learned potential's quench.", "known_error": "It was 4% from the measured density (root mean square) in 45 oxide glasses and dense films.", "g_per_cm3": 3.23}, "thermal_conductivity": {"method": "Calculated by the harmonic theory of Allen and Feldman, in r²SCAN+rVV10 without spin, by our plane-wave PAW DFT code. That relaxed the cell's atoms again at its volume, to 0.003 eV/Å, and found its force constants by perturbation theory, at 500 eV and Γ. They were interpolated to 4×4×4 wavevectors, with the long-ranged forces of the Born charges. A mode's diffusivity sums its couplings to the others by the heat flux, and we gave that sum's delta function a Gaussian's standard deviation of 1.2 meV, which is four spacings of the lower half of the modes. The modes have Bose–Einstein statistics, and the structure is frozen at every temperature. Anharmonicity, the long free paths of sound waves, any electrons' heat and a film's interfaces are left out.", "known_error": "It usually reads low, and it failed its check on films. For about 55 bulk oxide glasses at room temperature, it gave a median 0.8 of the measured value, and 0.65 to 1.1 for eight in ten. About a quarter of those were measured as diffusivities, which we multiplied by our own heat capacities. For 19 oxide and nitride films the median was 0.8 too, but that range was 0.5 to 1.6, and it predicted the changes between one laboratory's films no better than assuming none. In–Zn and In–Ga–Zn oxides read 0.45 to 0.75, and no oxide of Hf or Zr could be checked. Other temperatures are nearly unchecked, and the cold values can be much lower still, as Si₃N₄'s was at 100 K.", "at_300_k_w_per_m_k": 0.637, "along_x_y_and_z_at_300_k_w_per_m_k": [0.662, 0.612, 0.635], "by_temperature_w_per_m_k": {"100 K": 0.37, "150 K": 0.48, "200 K": 0.551, "250 K": 0.6, "300 K": 0.637, "400 K": 0.686, "500 K": 0.717, "600 K": 0.737}}, "dielectric_response": {"method": "Perturbation theory in r²SCAN+rVV10 by our DFT code, on a shifted 2×2×2 mesh, with the ions' part from the harmonic modes at Γ. One soft mode can dominate that part in a cell.", "known_error": "These weren't themselves checked against measurements. In 356 oxide cells both constants were a median 2% above those of a method in VASP, whose static constant erred by about 25% against measured oxides. That one was 1.6 to 1.8 times too high for five of nine films with much La or Zr, and only 0.4 to 0.6 of the four highest measured constants, those of Nb₂O₅, SrTa₂O₆, LaLuO₃ and a bismuth borate.", "electronic_dielectric_constant": 2.68, "static_dielectric_constant": 8.87, "mean_born_charges_e": {"Ca": 2.31, "K": 1.22, "O": -1.83, "Si": 3.1, "Y": 3.55}}, "run_times": ["r²SCAN+rVV10 relaxation, perturbation theory with a field and Allen–Feldman sums in our DFT code (99 atoms): 590 s on 16 vCPUs (AMD EPYC)."]}